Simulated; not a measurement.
{"material": "amorphous Y₆₅Zr₁₉Hf₁₀Ta₆ oxide", "nominal_atomic_percent": {"Hf": 3.7, "O": 63.03, "Ta": 2.22, "Y": 24.03, "Zr": 7.02}, "how_its_cells_were_made": "The learned potential PET-MAD-S 1.6 cooled 6 melts of about 100 atoms (starting temperature 3500 to 4300 K) at 85 to 700 K/ps, with its pressure corrected to DFT's, to 45% of their starting temperature, and then to 300 K in a few ps. VASP, in r²SCAN+rVV10 without spin, then relaxed each glass's atoms and volume at 0 K. Springs kept the hot anions from pairing. So fast a quench leaves more disorder than a real glass has, and the composition may really crystallise or unmix.", "cell": "Number 5 of 6. One cell's values scatter about the glass's.", "atoms_in_the_cell": {"Hf": 4, "O": 63, "Ta": 2, "Y": 24, "Zr": 7}, "structure": {"method": "A learned potential's quench, last relaxed in r²SCAN+rVV10 by our DFT code.", "cubic_cell_side_angstrom": 11.09, "positions_angstrom": {"Hf": [[4.84, 6.71, 7.3], [1.26, 2.15, 0.09], [9.94, 9.5, 0.34], [7.27, 3.49, 3.86]], "O": [[3.47, 4.52, 3.25], [0.11, 1.56, 4.74], [3.79, 6.49, 9.2], [10.87, 2.54, 9.94], [8.06, 9.48, 10.7], [8.7, 9.58, 2.13], [2.65, 9.02, 9.32], [5.17, 1.67, 0.37], [6.94, 6.14, 1.21], [7.71, 0.43, 8.67], [8.17, 2.0, 10.73], [6.84, 2.59, 5.74], [2.72, 3.09, 9.79], [8.38, 1.51, 3.6], [2.11, 3.65, 1.13], [10.19, 6.46, 8.08], [6.24, 7.85, 3.02], [10.87, 7.33, 5.42], [8.34, 8.49, 4.71], [7.98, 5.75, 5.98], [4.97, 10.51, 10.04], [0.19, 3.9, 7.12], [3.05, 2.9, 5.67], [10.43, 0.84, 7.67], [4.16, 8.39, 0.79], [6.16, 10.22, 1.7], [10.18, 0.07, 10.3], [2.89, 9.46, 5.3], [0.27, 9.54, 4.49], [5.72, 10.56, 4.88], [5.02, 8.73, 7.83], [8.08, 3.71, 1.97], [3.4, 6.97, 3.98], [5.76, 3.16, 9.08], [10.75, 4.62, 1.93], [9.23, 3.69, 4.69], [6.39, 7.77, 10.39], [6.49, 6.1, 8.22], [2.79, 9.56, 2.57], [8.27, 8.78, 7.69], [2.69, 6.19, 1.1], [8.65, 5.06, 10.4], [0.23, 9.65, 1.78], [2.64, 6.72, 6.56], [3.36, 0.99, 3.0], [4.77, 4.53, 0.61], [0.26, 8.58, 10.31], [4.8, 4.89, 6.44], [8.77, 3.03, 8.05], [9.28, 7.49, 0.85], [5.68, 2.45, 3.36], [2.28, 0.75, 8.0], [0.44, 1.47, 1.77], [4.86, 0.55, 7.24], [1.19, 5.54, 9.89], [1.19, 5.07, 4.56], [2.33, 0.5, 10.88], [6.28, 5.27, 3.84], [5.74, 7.54, 5.61], [0.84, 9.21, 7.4], [8.81, 6.3, 3.36], [8.42, 10.86, 5.79], [0.93, 7.2, 2.83]], "Ta": [[9.21, 1.47, 9.16], [7.29, 6.85, 4.62]], "Y": [[4.85, 6.12, 2.21], [6.75, 4.06, 7.39], [1.27, 11.08, 3.27], [1.26, 7.3, 8.52], [1.21, 2.12, 6.62], [6.74, 3.76, 10.94], [3.27, 10.01, 7.3], [6.72, 10.21, 7.09], [6.88, 0.23, 10.88], [10.47, 4.55, 9.11], [4.08, 2.78, 1.98], [4.21, 1.55, 9.22], [10.1, 2.63, 2.9], [4.54, 8.96, 3.94], [7.58, 10.61, 3.68], [8.18, 7.22, 9.09], [1.86, 8.27, 1.06], [10.24, 5.32, 5.81], [4.05, 10.77, 1.15], [0.89, 10.57, 9.15], [9.13, 1.78, 5.9], [10.06, 8.19, 3.23], [9.94, 9.24, 6.36], [4.82, 1.51, 5.16]], "Zr": [[3.05, 4.95, 10.49], [1.67, 7.86, 4.87], [4.58, 8.46, 9.92], [8.91, 5.53, 1.38], [1.51, 5.22, 2.51], [3.15, 4.89, 5.22], [7.16, 8.27, 1.14]]}}, "density": {"method": "The volume that VASP's r²SCAN+rVV10 gave after the learned potential's quench.", "known_error": "It was 4% from the measured density (root mean square) in 45 oxide glasses and dense films.", "g_per_cm3": 5.91}, "thermal_conductivity": {"method": "Calculated by the harmonic theory of Allen and Feldman, in r²SCAN+rVV10 without spin, by our plane-wave PAW DFT code. That relaxed the cell's atoms again at its volume, to 0.003 eV/Å, and found its force constants by perturbation theory, at 500 eV and Γ. They were interpolated to 4×4×4 wavevectors, with the long-ranged forces of the Born charges. A mode's diffusivity sums its couplings to the others by the heat flux, and we gave that sum's delta function a Gaussian's standard deviation of 1 meV, which is four spacings of the lower half of the modes. The modes have Bose–Einstein statistics, and the structure is frozen at every temperature. Anharmonicity, the long free paths of sound waves, any electrons' heat and a film's interfaces are left out.", "known_error": "It usually reads low, and it failed its check on films. For about 55 bulk oxide glasses at room temperature, it gave a median 0.8 of the measured value, and 0.65 to 1.1 for eight in ten. About a quarter of those were measured as diffusivities, which we multiplied by our own heat capacities. For 19 oxide and nitride films the median was 0.8 too, but that range was 0.5 to 1.6, and it predicted the changes between one laboratory's films no better than assuming none. In–Zn and In–Ga–Zn oxides read 0.45 to 0.75, and no oxide of Hf or Zr could be checked. Other temperatures are nearly unchecked, and the cold values can be much lower still, as Si₃N₄'s was at 100 K.", "at_300_k_w_per_m_k": 0.906, "along_x_y_and_z_at_300_k_w_per_m_k": [0.962, 0.916, 0.839], "by_temperature_w_per_m_k": {"100 K": 0.467, "150 K": 0.646, "200 K": 0.768, "250 K": 0.85, "300 K": 0.906, "400 K": 0.973, "500 K": 1.01, "600 K": 1.03}}, "dielectric_response": {"method": "Perturbation theory in r²SCAN+rVV10 by our DFT code, on a shifted 2×2×2 mesh, with the ions' part from the harmonic modes at Γ. One soft mode can dominate that part in a cell.", "known_error": "These weren't themselves checked against measurements. In 356 oxide cells both constants were a median 2% above those of a method in VASP, whose static constant erred by about 25% against measured oxides. That one was 1.6 to 1.8 times too high for five of nine films with much La or Zr, and only 0.4 to 0.6 of the four highest measured constants, those of Nb₂O₅, SrTa₂O₆, LaLuO₃ and a bismuth borate.", "electronic_dielectric_constant": 4.16, "static_dielectric_constant": 21.1, "mean_born_charges_e": {"Hf": 4.81, "O": -2.5, "Ta": 6.02, "Y": 3.82, "Zr": 4.96}}, "notes_on_the_results": {"remarks": ["2 of the 6 melts showed Bragg peaks at first, and ended amorphous only when cooled again, faster."]}, "run_times": ["r²SCAN+rVV10 relaxation, perturbation theory with a field and Allen–Feldman sums in our DFT code (100 atoms): 585 s on 16 vCPUs (AMD EPYC)."]}